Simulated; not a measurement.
{"formula": "Y2TiRuSi2", "space_group": "P-4m2", "property": "optical response and colour of a metal", "method": {"name": "r²SCAN", "program": "dft", "known_error": "In our tests on 21 metals, its reflectance near 633 nm missed the measured one by 4 percentage points in the median, but by 19 to 28 in copper, TiN and AuAl₂, and in an earlier test by 38 in VN."}, "notes": ["The spectrum is that of independent particles, without local fields or spin–orbit coupling. The free electrons' damping isn't calculated, but taken as 0.1 eV. The transitions between bands are smeared by 0.1 eV, and their lifetimes, which would smooth peaks and dips, are left out.", "A reflectance is a flat surface's at normal incidence, and the colour is that of its mirror reflection in daylight. They and ε are means over polarisations. The film is free-standing and has that mean ε, and the sunlight is AM1.5G. The sphere is far smaller than the wavelength, and a value for a range is a mean over photon energy. The dip is the lowest clear local minimum from 390 to 750 nm, and its place is only rough.", "These are the figures of the magnetic order that is given, and can change much with that order. The plasma energy and colour can be far off if the moments are false.", "The lowest plasmon is taken as the first energy at which ε₁ rises through zero with an ε₂ under 2, or under 5 if that zero is sharp. The strongest peak of energy loss can lie far higher. Over 8 eV ε₁ often grazes zero, so the plasmon can be many eV wide, and another zero could have counted. Its energy hasn't been tested against measurement."], "caution": "The crystal's structure or ground state is in some doubt; see the notes after the results.", "values": {"unscreened_plasma_energy_of_free_electrons_eV": 3.15, "least_unscreened_plasma_energy_over_polarisations_eV": 2.42, "polarisation_of_plasmon_and_onset": "across c", "lowest_plasmon_eV": 16.21, "interband_onset_eV": null, "reflectance_percent": {"450 nm": 44, "550 nm": 43, "633 nm": 52, "650 nm": 52}, "permittivity_at_633_nm": {"ε1": -1.2, "ε2": 18}, "dip_in_reflectance": {"wavelength_nm": 520, "reflectance_percent": 42}, "interband_ε2": {"0.5 eV": 45, "0.75 eV": 32, "1 eV": 25, "1.25 eV": 25, "1.5 eV": 24, "2 eV": 17, "3 eV": 13, "5 eV": 8.1}, "plasmonic_quality_−ε1/ε2_at_633_nm": 0.07, "colour_CIELAB": {"L*": 73, "a*": 7, "b*": 3, "C*": 7}, "sunlight_absorbed_by_an_opaque_piece_percent": 48, "daylight_through_a_10_nm_film_percent": 33, "width_of_hyperbolic_range_eV": 0.0, "absorption_of_a_small_sphere_in_water_um2_per_um3": {"400 to 700 nm": 16, "700 to 1350 nm": 5.7}, "mean_interband_ε2_from_800_to_2500_nm": 29}, "structure": {"cell": {"a": 3.944, "c": 7.465}, "sites": [["Y", "2g", 0, 0.5, 0.3462], ["Ti", "1a", 0, 0, 0], ["Ru", "1b", 0.5, 0.5, 0], ["Si", "2g", 0, 0.5, 0.7782]], "relaxed_in": "r²SCAN", "starting_structure": "a calculated one from the Open Quantum Materials Database"}, "ground_state": {"method": "r²SCAN", "program": "dft", "energy_above_hull_meV_per_atom": 64, "magnetic_order": "ferrimagnetic", "kind_of_order_is_decided_in_this_method": false}, "notes_on_the_results": {"notes": ["The free electrons' plasma energy is 3.15 eV (3.5 across c and 2.4 along c). The plasmon is given for light polarised across c, where the crystal conducts best. That polarisation's ε₁ first rises through zero at 0.69 eV, but with an ε₂ of 31 that is too damped to count as a plasmon. The lowest zero that is sharp, or has little loss, is the plasmon at 16.21 eV.", "For light polarised across c, the ε₂ of the transitions between bands is already over 1 at 0.3 eV, the lowest energy that is looked at, so no onset is given. A clear window, in which it stays under 1 just above the plasmon, is looked for only where the plasmon lies under 5 eV.", "At 633 nm, by axis, ε is −2.5 + 21i across c and 1.3 + 12i along c. Depending on the polarisation, it reflects 57% across c and 43% along c, a contrast of 14 points.", "The absorption of a small sphere of it in water has no strong, clear peak between 0.5 and 5 eV, but rises to 61 μm² per μm³ by 5 eV. The sphere's plasmon needs ε₁ near −3.5 and a small ε₂.", "From 3.28 eV to 4.93 eV, ε₁ is negative for one polarisation and positive for another, and that is the widest of several such stretches. But to count as hyperbolic it has to be larger in size than ε₂ in both, and no such range is 0.05 eV wide. Within that stretch it comes nearest at 3.54 eV, where ε is −1.5 + 11i across c and 1.3 + 9.0i along c.", "The remaining notes are on the crystal's structure and ground state.", "The magnetic order is undecided, since the lowest states are too close to rank with confidence. DFT often gives a metal weak moments that the real one lacks, so this one's may not be real."]}, "run_times": {"this_property": ["r²SCAN single point with independent-particle optics (6 atoms, 810 k-points, 405-point k-mesh for the optics, 86 bands, k·p interpolation between the k-points, spin-polarised): 87 s on 4 vCPUs (AMD EPYC)."]}}